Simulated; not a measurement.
{"formula": "Ca3Sb2", "space_group": "P-3m1", "property": "electric field gradients and quadrupole couplings", "method": {"name": "r²SCAN+rVV10", "program": "dft", "known_error": "In our tests on 74 crystals, 83 quadrupole couplings of various elements lay typically 10% from the measured ones, and within 25% four times in five, though small ones can be far off."}, "notes": ["The gradients are for atoms at rest. Vzz is the tensor's principal value of largest size. A coupling is the size of eQVzz/h, for the isotope's tabulated quadrupole moment Q (Stone, IAEA, INDC(NDS)-0833, 2021). A site's number counts its element's sites in the structure's order.", "Spin–orbit coupling is left out, which can move the gradients at and beside Sb. In our tests it moved some heavy elements' by next to nothing, and Bi's in Bi₂Se₃ by over half.", "The remaining notes are on the crystal's structure and ground state.", "Without spin–orbit coupling, a narrow gap in r²SCAN+rVV10 of a compound of Sb, Te, Hg or Tl can be too wide as well as too narrow."], "caution": "The crystal's structure or ground state is in some doubt; see the notes after the results.", "structure": {"cell": {"a": 5.123, "c": 7.342}, "sites": [["Ca", "1a", 0, 0, 0], ["Ca", "2d", "1/3", "2/3", 0.337], ["Sb", "2d", "1/3", "2/3", 0.7779]], "relaxed_in": "r²SCAN+rVV10", "starting_structure": "a guess, made by putting other elements into another crystal's structure, and relaxing or resizing it with learned potentials"}, "values": {"sites": {"Ca1": {"Vzz_1e21_V_per_m2": 0.55, "asymmetry": 0.0, "isotope": "43Ca", "quadrupole_coupling_size_MHz": 0.546, "highest_NQR_line_MHz": 0.117}, "Ca2": {"Vzz_1e21_V_per_m2": 0.9, "asymmetry": 0.0, "isotope": "43Ca", "quadrupole_coupling_size_MHz": 0.884, "highest_NQR_line_MHz": 0.19}, "Sb": {"Vzz_1e21_V_per_m2": 1.27, "asymmetry": 0.0, "Vzz_axis": "along c (towards a neighbouring Ca)", "isotope": "121Sb", "quadrupole_coupling_size_MHz": 16.7, "highest_NQR_line_MHz": 5.0}}}, "ground_state": {"method": "r²SCAN+rVV10", "program": "dft", "energy_above_hull_meV_per_atom": 31, "magnetic_order": "none"}, "notes_on_the_results": {"notes": ["By Löwdin's projections, Sb's p orbital along the axis of Vzz holds 1.44 electrons, and the two across it 1.45 each on average. These counts move charge from anions to cations, so they compare only between sites with like neighbours, and to about 0.03 electron. In our tests an imbalance of under 0.2 electron followed the gradient poorly.", "The remaining notes are on the crystal's structure and ground state.", "Another structure of this formula, one built by analogy with a form of Ca₂CdSb₂, in space group Pnma, lies 28 meV per atom below the crystal."]}, "run_times": {"this_property": ["r²SCAN+rVV10 single point with electric field gradients (5 atoms, 288 k-points): 10 s on 4 vCPUs (AMD EPYC).", "r²SCAN+rVV10 single point (5 atoms, 288 k-points): 12 s on 4 vCPUs (AMD EPYC).", "Together these used 88 vCPU-seconds."]}}